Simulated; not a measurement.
{"material": "monolayer PtTe₂ on Ti(0001)", "family": "contacts to monolayer semiconductors", "design": {"channel": "1T-PtTe2", "contact": "Ti", "face": null}, "system": "monolayer PtTe₂ on Ti(0001)", "channel": "PtTe₂", "contact": "Ti", "contact_structure": "hcp", "contact_face": "(0001)", "method": "One unstrained sheet on a slab of the contact, relaxed in r²SCAN+rVV10 by our DFT code, with 0.1 eV of Gaussian smearing, from a structure that the learned potential PET-MAD had chosen and relaxed. The free sheet's HSE06 band edges, with spin–orbit shifts from r²SCAN in VASP, are placed by the electrostatic potential at the sheet's innermost atoms. The values are the cells' weighted mean.", "check_against_measurements": {"summary": "Against published spectra of 18 monolayers on clean conductors (such as those of Bruix et al.), hole barriers were 0.20 eV off (root mean square, and 0.64 at worst), and the change from one channel to another 0.13 eV off, while three monolayer transistors' electron barriers (Xing et al. and Liu et al.) were 0.16 to 0.63 eV under the calculated ones. The change from one contact to another is much less sure: in those spectra it was 0.23 eV off, no better than predicting no change (0.20), and in devices, mostly of thicker flakes that were calculated as one sheet, it was 0.34 eV off against 0.42, a gain that rests on one laboratory's series, with only 5 of 14 large calculated changes measured at half their size or more. One more measured contact gave no result, as its relaxation didn't settle. A later comparison, with one spectrum each of MoSSe, WSSe, PtTe₂, phosphorene, arsenene and PbI₂ (such as that of Sakano et al.), was worse: their hole barriers were 0.38 eV off (0.73 for phosphorene), and a change of channel 0.41 eV, against 0.73 for predicting none. Beyond those, only the dichalcogenides of Mo and W, PtSe₂, InSe and GaSe were compared. The other properties, the metallic compounds and most of the other contacts weren't.", "properties": {"electron barrier": {"bar": "missed, with an error of 0.23 eV in a change of contact in spectra, against 0.20 for predicting no change, though it met the bar in devices and, over all the spectra, for a change of channel", "least_change_taken_as_resolved": "0.45 eV"}, "hole barrier": {"bar": "missed, with an error of 0.23 eV in a change of contact in spectra, against 0.20 for predicting no change, though it met the bar in devices and, over all the spectra, for a change of channel", "least_change_taken_as_resolved": "0.45 eV"}}, "failed": {"a barrier's change between two contacts, against spectra": "an error in a change of 0.23 eV, against a bar of 0.40 and 0.20 for predicting no change, though it beat that against devices"}}, "limits": "This is an ideal, clean and static contact to an undoped sheet, unlike a metal that is evaporated straight onto one. The free sheet's edges are moved rigidly, which leaves out the contact's screening of the gap and the mixing of their states. Barriers read from transistors can be far lower. Only pure Fe, Co and Ni have spin, and no charge density wave is looked for, though a contact's free top layer can relax into one. The sheet can shift one thin slab's work function by up to about 0.3 eV.", "caution": "Some of these results are doubtful; see the notes after them.", "definitions": "The electron barrier is the sheet's conduction edge less the Fermi level, and the hole barrier the Fermi level less its valence edge. The spacing is between the two facing planes of atoms. The work of separation parts the two without letting either relax.", "free_sheet": {"structure": "1T", "lattice_A": [3.959, 3.959], "ionisation_energy_eV": 4.578, "electron_affinity_eV": 3.926}, "values": {"electron_barrier_eV": 1.04, "hole_barrier_eV": -0.389, "work_function_of_slab_underside_eV": 4.673, "vacuum_level_change_on_adding_sheet_eV": 0.003, "rigid_work_of_separation_J_per_m2": 2.248, "spacing_between_outer_planes_A": 2.379}, "cells": [{"contact_thickness": "4 planes", "contact_strains": [-0.0079, -0.0079], "area_A2": 95.0, "weight": 0.5, "values": {"electron_barrier_eV": 1.038, "hole_barrier_eV": -0.387, "work_function_of_slab_underside_eV": 4.669, "vacuum_level_change_on_adding_sheet_eV": 0.009, "rigid_work_of_separation_J_per_m2": 2.232, "spacing_between_outer_planes_A": 2.381}, "largest_force_eV_per_A": 0.015, "structure_from_learned_potential": {"cell_A": [[-1.979, 10.285, 0.0], [-7.917, -6.856, 0.0], [0.0, 0.0, 26.273]], "symbols": ["Te", "Pt", "Te", "Te", "Pt", "Te", "Te", "Pt", "Te", "Te", "Pt", "Te", "Te", "Pt", "Te", "Te", "Pt", "Te", "Te", "Pt", "Te", "Ti", "Ti", "Ti", "Ti", "Ti", "Ti", "Ti", "Ti", "Ti", "Ti", "Ti", "Ti", "Ti", "Ti", "Ti", "Ti", "Ti", "Ti", "Ti", "Ti", "Ti", "Ti", "Ti", "Ti", "Ti", "Ti", "Ti", "Ti", "Ti", "Ti", "Ti", "Ti", "Ti", "Ti", "Ti", "Ti", "Ti", "Ti", "Ti", "Ti", "Ti", "Ti", "Ti", "Ti", "Ti", "Ti", "Ti", "Ti", "Ti", "Ti", "Ti", "Ti"], "positions_A": [[-7.104, -4.003, 19.272], [-7.129, -1.735, 17.73], [-5.203, -2.921, 16.235], [-9.051, -0.568, 19.273], [-9.057, 1.714, 17.779], [-7.12, 0.546, 16.225], [-5.157, -0.578, 19.165], [-5.137, 1.714, 17.75], [-3.155, 0.571, 16.3], [-7.092, 2.864, 19.224], [-7.127, 5.125, 17.777], [-5.104, 4.035, 16.199], [-1.165, -0.6, 19.16], [-1.203, 1.717, 17.84], [0.794, 0.631, 16.237], [-3.218, 2.86, 19.254], [-3.149, 5.148, 17.827], [-1.215, 3.99, 16.347], [-5.158, 6.255, 19.215], [-5.141, 8.538, 17.777], [-3.05, 7.368, 16.27], [-0.008, -0.065, 13.789], [-1.128, 2.579, 13.965], [-2.869, 0.282, 13.714], [-4.557, -2.026, 13.799], [-6.261, -4.462, 13.923], [-2.424, 5.262, 14.053], [-4.029, 2.882, 13.881], [-5.743, 0.527, 13.844], [-7.378, -1.796, 14.362], [-3.694, 7.904, 13.764], [-5.352, 5.576, 13.862], [-6.998, 3.142, 13.92], [-8.752, 0.71, 13.942], [-1.522, -0.703, 11.617], [-2.741, 1.934, 11.617], [-4.415, -0.44, 11.617], [-6.09, -2.813, 11.617], [-7.765, -5.186, 11.617], [-3.959, 4.571, 11.617], [-5.633, 2.198, 11.617], [-7.308, -0.176, 11.617], [-1.066, 4.307, 11.617], [-5.177, 7.208, 11.617], [-6.851, 4.835, 11.617], [-8.526, 2.461, 11.617], [-2.284, 6.944, 11.617], [0.0, 0.0, 9.19], [-1.218, 2.637, 9.19], [-2.893, 0.264, 9.19], [-4.568, -2.11, 9.19], [-6.242, -4.483, 9.19], [-2.436, 5.274, 9.19], [-4.111, 2.901, 9.19], [-5.786, 0.527, 9.19], [-7.46, -1.846, 9.19], [-3.654, 7.911, 9.19], [-5.329, 5.538, 9.19], [-7.004, 3.164, 9.19], [-8.678, 0.791, 9.19], [-1.522, -0.703, 7.0], [-2.741, 1.934, 7.0], [-4.415, -0.44, 7.0], [-6.09, -2.813, 7.0], [-7.765, -5.186, 7.0], [-3.959, 4.571, 7.0], [-5.633, 2.198, 7.0], [-7.308, -0.176, 7.0], [-1.066, 4.307, 7.0], [-5.177, 7.208, 7.0], [-6.851, 4.835, 7.0], [-8.526, 2.461, 7.0], [-2.284, 6.944, 7.0]]}, "structure_after_dft": {"cell_A": [[-1.979, 10.285, 0.0], [-7.917, -6.856, 0.0], [0.0, 0.0, 26.273]], "symbols": ["Te", "Pt", "Te", "Te", "Pt", "Te", "Te", "Pt", "Te", "Te", "Pt", "Te", "Te", "Pt", "Te", "Te", "Pt", "Te", "Te", "Pt", "Te", "Ti", "Ti", "Ti", "Ti", "Ti", "Ti", "Ti", "Ti", "Ti", "Ti", "Ti", "Ti", "Ti", "Ti", "Ti", "Ti", "Ti", "Ti", "Ti", "Ti", "Ti", "Ti", "Ti", "Ti", "Ti", "Ti", "Ti", "Ti", "Ti", "Ti", "Ti", "Ti", "Ti", "Ti", "Ti", "Ti", "Ti", "Ti", "Ti", "Ti", "Ti", "Ti", "Ti", "Ti", "Ti", "Ti", "Ti", "Ti", "Ti", "Ti", "Ti", "Ti"], "positions_A": [[-7.105, -3.995, 19.211], [-7.167, -1.716, 17.756], [-5.235, -2.877, 16.235], [-9.059, -0.547, 19.248], [-9.1, 1.733, 17.776], [-7.164, 0.569, 16.231], [-5.193, -0.54, 19.109], [-5.164, 1.751, 17.71], [-3.175, 0.623, 16.291], [-7.117, 2.894, 19.155], [-7.163, 5.139, 17.695], [-5.132, 4.061, 16.175], [-1.214, -0.586, 19.135], [-1.233, 1.742, 17.838], [0.714, 0.632, 16.251], [-3.274, 2.895, 19.224], [-3.19, 5.166, 17.822], [-1.26, 4.01, 16.349], [-5.224, 6.272, 19.144], [-5.182, 8.579, 17.738], [-3.089, 7.385, 16.282], [0.013, -0.021, 13.752], [-1.163, 2.61, 13.924], [-2.877, 0.266, 13.696], [-4.542, -2.059, 13.771], [-6.23, -4.468, 13.906], [-2.432, 5.266, 13.995], [-4.087, 2.861, 13.843], [-5.762, 0.544, 13.826], [-7.372, -1.797, 14.392], [-3.684, 7.911, 13.746], [-5.339, 5.553, 13.801], [-7.012, 3.161, 13.874], [-8.738, 0.776, 13.893], [-1.522, -0.703, 11.625], [-2.741, 1.934, 11.625], [-4.415, -0.44, 11.625], [-6.09, -2.813, 11.625], [-7.765, -5.186, 11.625], [-3.959, 4.571, 11.625], [-5.633, 2.198, 11.625], [-7.308, -0.176, 11.625], [-1.066, 4.307, 11.625], [-5.177, 7.208, 11.625], [-6.851, 4.835, 11.625], [-8.526, 2.461, 11.625], [-2.284, 6.944, 11.625], [0.0, 0.0, 9.2], [-1.218, 2.637, 9.2], [-2.893, 0.264, 9.2], [-4.568, -2.11, 9.2], [-6.242, -4.483, 9.2], [-2.436, 5.274, 9.2], [-4.111, 2.901, 9.2], [-5.786, 0.527, 9.2], [-7.46, -1.846, 9.2], [-3.654, 7.911, 9.2], [-5.329, 5.538, 9.2], [-7.004, 3.164, 9.2], [-8.678, 0.791, 9.2], [-1.522, -0.703, 7.033], [-2.741, 1.934, 7.033], [-4.415, -0.44, 7.033], [-6.09, -2.813, 7.033], [-7.765, -5.186, 7.033], [-3.959, 4.571, 7.033], [-5.633, 2.198, 7.033], [-7.308, -0.176, 7.033], [-1.066, 4.307, 7.033], [-5.177, 7.208, 7.033], [-6.851, 4.835, 7.033], [-8.526, 2.461, 7.033], [-2.284, 6.944, 7.033]]}}, {"contact_thickness": "5 planes", "contact_strains": [-0.0079, -0.0079], "area_A2": 95.0, "weight": 0.5, "values": {"electron_barrier_eV": 1.041, "hole_barrier_eV": -0.39, "work_function_of_slab_underside_eV": 4.678, "vacuum_level_change_on_adding_sheet_eV": -0.003, "rigid_work_of_separation_J_per_m2": 2.264, "spacing_between_outer_planes_A": 2.377}, "largest_force_eV_per_A": 0.017, "structure_from_learned_potential": {"cell_A": [[-1.979, 10.285, 0.0], [-7.917, -6.856, 0.0], [0.0, 0.0, 28.622]], "symbols": ["Te", "Pt", "Te", "Te", "Pt", "Te", "Te", "Pt", "Te", "Te", "Pt", "Te", "Te", "Pt", "Te", "Te", "Pt", "Te", "Te", "Pt", "Te", "Ti", "Ti", "Ti", "Ti", "Ti", "Ti", "Ti", "Ti", "Ti", "Ti", "Ti", "Ti", "Ti", "Ti", "Ti", "Ti", "Ti", "Ti", "Ti", "Ti", "Ti", "Ti", "Ti", "Ti", "Ti", "Ti", "Ti", "Ti", "Ti", "Ti", "Ti", "Ti", "Ti", "Ti", "Ti", "Ti", "Ti", "Ti", "Ti", "Ti", "Ti", "Ti", "Ti", "Ti", "Ti", "Ti", "Ti", "Ti", "Ti", "Ti", "Ti", "Ti", "Ti", "Ti", "Ti", "Ti", "Ti", "Ti", "Ti", "Ti", "Ti", "Ti", "Ti", "Ti", "Ti"], "positions_A": [[-7.103, -3.994, 21.621], [-7.126, -1.726, 20.077], [-5.201, -2.911, 18.585], [-9.047, -0.558, 21.622], [-9.056, 1.722, 20.129], [-7.118, 0.556, 18.573], [-5.154, -0.566, 21.514], [-5.135, 1.724, 20.098], [-3.151, 0.582, 18.646], [-7.09, 2.874, 21.573], [-7.126, 5.135, 20.125], [-5.1, 4.046, 18.549], [-1.164, -0.591, 21.512], [-1.201, 1.725, 20.19], [0.795, 0.638, 18.587], [-3.218, 2.866, 21.606], [-3.147, 5.156, 20.18], [-1.215, 3.996, 18.702], [-5.157, 6.265, 21.564], [-5.139, 8.549, 20.127], [-3.049, 7.378, 18.621], [-0.004, -0.064, 16.139], [-1.128, 2.576, 16.324], [-2.87, 0.283, 16.061], [-4.559, -2.029, 16.145], [-6.261, -4.46, 16.274], [-2.427, 5.262, 16.409], [-4.028, 2.882, 16.235], [-5.743, 0.528, 16.192], [-7.373, -1.792, 16.73], [-3.692, 7.9, 16.112], [-5.351, 5.574, 16.21], [-6.998, 3.142, 16.272], [-8.754, 0.71, 16.294], [-1.522, -0.703, 13.959], [-2.741, 1.934, 13.959], [-4.415, -0.44, 13.959], [-6.09, -2.813, 13.959], [-7.765, -5.186, 13.959], [-3.959, 4.571, 13.959], [-5.633, 2.198, 13.959], [-7.308, -0.176, 13.959], [-1.066, 4.307, 13.959], [-5.177, 7.208, 13.959], [-6.851, 4.835, 13.959], [-8.526, 2.461, 13.959], [-2.284, 6.944, 13.959], [0.0, 0.0, 11.593], [-1.218, 2.637, 11.593], [-2.893, 0.264, 11.593], [-4.568, -2.11, 11.593], [-6.242, -4.483, 11.593], [-2.436, 5.274, 11.593], [-4.111, 2.901, 11.593], [-5.786, 0.527, 11.593], [-7.46, -1.846, 11.593], [-3.654, 7.911, 11.593], [-5.329, 5.538, 11.593], [-7.004, 3.164, 11.593], [-8.678, 0.791, 11.593], [-1.522, -0.703, 9.193], [-2.741, 1.934, 9.193], [-4.415, -0.44, 9.193], [-6.09, -2.813, 9.193], [-7.765, -5.186, 9.193], [-3.959, 4.571, 9.193], [-5.633, 2.198, 9.193], [-7.308, -0.176, 9.193], [-1.066, 4.307, 9.193], [-5.177, 7.208, 9.193], [-6.851, 4.835, 9.193], [-8.526, 2.461, 9.193], [-2.284, 6.944, 9.193], [0.0, 0.0, 7.0], [-1.218, 2.637, 7.0], [-2.893, 0.264, 7.0], [-4.568, -2.11, 7.0], [-6.242, -4.483, 7.0], [-2.436, 5.274, 7.0], [-4.111, 2.901, 7.0], [-5.786, 0.527, 7.0], [-7.46, -1.846, 7.0], [-3.654, 7.911, 7.0], [-5.329, 5.538, 7.0], [-7.004, 3.164, 7.0], [-8.678, 0.791, 7.0]]}, "structure_after_dft": {"cell_A": [[-1.979, 10.285, 0.0], [-7.917, -6.856, 0.0], [0.0, 0.0, 28.622]], "symbols": ["Te", "Pt", "Te", "Te", "Pt", "Te", "Te", "Pt", "Te", "Te", "Pt", "Te", "Te", "Pt", "Te", "Te", "Pt", "Te", "Te", "Pt", "Te", "Ti", "Ti", "Ti", "Ti", "Ti", "Ti", "Ti", "Ti", "Ti", "Ti", "Ti", "Ti", "Ti", "Ti", "Ti", "Ti", "Ti", "Ti", "Ti", "Ti", "Ti", "Ti", "Ti", "Ti", "Ti", "Ti", "Ti", "Ti", "Ti", "Ti", "Ti", "Ti", "Ti", "Ti", "Ti", "Ti", "Ti", "Ti", "Ti", "Ti", "Ti", "Ti", "Ti", "Ti", "Ti", "Ti", "Ti", "Ti", "Ti", "Ti", "Ti", "Ti", "Ti", "Ti", "Ti", "Ti", "Ti", "Ti", "Ti", "Ti", "Ti", "Ti", "Ti", "Ti", "Ti"], "positions_A": [[-7.097, -3.996, 21.559], [-7.151, -1.699, 20.13], [-5.24, -2.854, 18.578], [-9.058, -0.52, 21.594], [-9.089, 1.748, 20.107], [-7.154, 0.564, 18.571], [-5.164, -0.514, 21.448], [-5.153, 1.768, 20.04], [-3.162, 0.651, 18.612], [-7.107, 2.907, 21.489], [-7.152, 5.156, 20.032], [-5.116, 4.082, 18.516], [-1.205, -0.576, 21.464], [-1.221, 1.754, 20.173], [0.728, 0.645, 18.58], [-3.261, 2.908, 21.559], [-3.179, 5.182, 20.164], [-1.233, 4.033, 18.693], [-5.216, 6.294, 21.476], [-5.171, 8.596, 20.059], [-3.079, 7.396, 18.612], [0.01, -0.023, 16.093], [-1.175, 2.598, 16.285], [-2.88, 0.262, 16.028], [-4.543, -2.068, 16.112], [-6.225, -4.47, 16.262], [-2.451, 5.262, 16.349], [-4.086, 2.857, 16.198], [-5.766, 0.548, 16.169], [-7.39, -1.805, 16.64], [-3.685, 7.907, 16.08], [-5.345, 5.551, 16.146], [-7.013, 3.156, 16.224], [-8.742, 0.782, 16.247], [-1.522, -0.703, 13.951], [-2.741, 1.934, 13.951], [-4.415, -0.44, 13.951], [-6.09, -2.813, 13.951], [-7.765, -5.186, 13.951], [-3.959, 4.571, 13.951], [-5.633, 2.198, 13.951], [-7.308, -0.176, 13.951], [-1.066, 4.307, 13.951], [-5.177, 7.208, 13.951], [-6.851, 4.835, 13.951], [-8.526, 2.461, 13.951], [-2.284, 6.944, 13.951], [0.0, 0.0, 11.611], [-1.218, 2.637, 11.611], [-2.893, 0.264, 11.611], [-4.568, -2.11, 11.611], [-6.242, -4.483, 11.611], [-2.436, 5.274, 11.611], [-4.111, 2.901, 11.611], [-5.786, 0.527, 11.611], [-7.46, -1.846, 11.611], [-3.654, 7.911, 11.611], [-5.329, 5.538, 11.611], [-7.004, 3.164, 11.611], [-8.678, 0.791, 11.611], [-1.522, -0.703, 9.219], [-2.741, 1.934, 9.219], [-4.415, -0.44, 9.219], [-6.09, -2.813, 9.219], [-7.765, -5.186, 9.219], [-3.959, 4.571, 9.219], [-5.633, 2.198, 9.219], [-7.308, -0.176, 9.219], [-1.066, 4.307, 9.219], [-5.177, 7.208, 9.219], [-6.851, 4.835, 9.219], [-8.526, 2.461, 9.219], [-2.284, 6.944, 9.219], [0.0, 0.0, 7.052], [-1.218, 2.637, 7.052], [-2.893, 0.264, 7.052], [-4.568, -2.11, 7.052], [-6.242, -4.483, 7.052], [-2.436, 5.274, 7.052], [-4.111, 2.901, 7.052], [-5.786, 0.527, 7.052], [-7.46, -1.846, 7.052], [-3.654, 7.911, 7.052], [-5.329, 5.538, 7.052], [-7.004, 3.164, 7.052], [-8.678, 0.791, 7.052]]}}], "notes_on_the_results": {"notes": ["in the first cell, the contact's top atoms have rearranged, by up to 0.52 Å over the learned potential's relaxation and DFT's, while the slab's underside was held flat, so the barriers and the step in the vacuum level include any change that this makes in the contact", "in the second cell, the contact's top atoms have rearranged, by up to 0.43 Å over the learned potential's relaxation and DFT's, while the slab's underside was held flat, so the barriers and the step in the vacuum level include any change that this makes in the contact", "in the slab's own method the sheet's valence edge lies at +0.06 eV from the Fermi level, so with 0.1 eV of smearing holes enter that band and hold the Fermi level there; the hole barrier uses HSE06's edge with its spin–orbit shift, which lies at +0.33 eV from that one", "a negative hole barrier means that there is none, and its size is overstated, by up to 0.33 eV, since in the slab's own method, which has no spin–orbit coupling, that band begins to fill so much later", "the sheet is bound by over 2 J/m², so mixed states probably fill its gap, and the barriers only say where the free sheet's edges would lie"]}, "run_times": ["starting structure from the learned potential PET-MAD, 2 runs (73 to 86 atoms): 56 to 72 s each on 16 vCPUs (AMD EPYC).", "r²SCAN+rVV10 relaxation in our DFT code, 2 runs (73 to 86 atoms): 313 to 496 s each on 16 vCPUs (AMD EPYC).", "r²SCAN+rVV10 single point in our DFT code, 2 runs (73 to 86 atoms): 143 to 155 s each on 60 vCPUs (AMD EPYC).", "r²SCAN+rVV10 single points on the whole and its two parts in our DFT code, 2 runs (73 to 86 atoms): 185 to 263 s each on 16 vCPUs (AMD EPYC)."]}